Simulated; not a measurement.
{"series": "on several surfaces: first HfCl₄ dissociates at its bond to Cl; and in this step the fragment gives Cl to the face", "what_changes": "the surface", "about": "These values are gathered from the members' own records, and the series may have further members that aren't given here. A pair of members is compared in the methods that have both. The methods disagree on it if two put it in opposite orders, each by more than any stated margin, and it's otherwise too close to tell if one is within that margin. Signs are counted likewise. A percentage is null where the mean size is within the margin. Agreement between methods doesn't show that they're right.", "quantities": [{"quantity": "the barrier from the lowest earlier minimum on the surface to the saddle, in eV", "methods_and_checks": ["Plane-wave PAW DFT on slabs in the DFT code, with no zero-point terms. A learned potential proposed the structures, r²SCAN+rVV10 converged them, and any other method is a single point on those. This sort of step hasn't been checked against measurements. Where 17 of our saddles' energies from the gas were set against experiments, mostly for small molecules on silicon and metals, r²SCAN+rVV10 was off by 0.38 eV on average (70% of their mean size), and too low in 16. On the same structures the error was 0.30 eV (55%) in rev-vdW-DF2, 0.28 eV (51%) in RPBE. RPBE has no dispersion term, so can put a state that dispersion binds, as it does a large adsorbed molecule, far too high. The methods' agreement is therefore also counted without it."], "members": [{"member": "bare Ge(100), with buckled dimers (p(2×2))", "note": "Its own record lists a doubt.", "r²SCAN+rVV10": 1.58, "HSE06-D3(BJ)": 1.74, "rev-vdW-DF2": 1.51, "RPBE": 1.56}, {"member": "bare Si(100), with buckled dimers (p(2×2))", "note": "A path with no barrier was found."}, {"member": "bare TiN(100)", "note": "Its own record lists a doubt. The program warned of one of its states in rev-vdW-DF2 and RPBE.", "r²SCAN+rVV10": 1.06, "rev-vdW-DF2": 1.1, "RPBE": 1.18}, {"member": "bare anatase TiO₂(101)", "r²SCAN+rVV10": 0.09, "HSE06-D3(BJ)": 0.08, "rev-vdW-DF2": 0.12, "RPBE": 0.23, "ωB97M-V": 0.11}, {"member": "bare cubic TaN(100), distorted", "note": "Its own record lists a doubt. The program warned of one of its states in rev-vdW-DF2 and RPBE.", "r²SCAN+rVV10": 0.61, "rev-vdW-DF2": 0.51, "RPBE": 0.56}, {"member": "bare monoclinic HfO₂(-111)", "note": "Its own record lists a doubt.", "r²SCAN+rVV10": 0.79, "HSE06-D3(BJ)": 0.81, "rev-vdW-DF2": 0.78, "RPBE": 0.84, "ωB97M-V": 0.81}, {"member": "bare monoclinic ZrO₂(-111)", "r²SCAN+rVV10": 0.74, "HSE06-D3(BJ)": 0.76, "rev-vdW-DF2": 0.73, "RPBE": 0.8, "ωB97M-V": 0.76}, {"member": "bare wurtzite ZnO(10-10)", "r²SCAN+rVV10": 0.05, "HSE06-D3(BJ)": 0.05, "rev-vdW-DF2": 0.15, "RPBE": 0.16, "ωB97M-V": 0.06}, {"member": "bare α-Al₂O₃(0001)", "note": "Its own record lists a doubt.", "r²SCAN+rVV10": 2.55, "HSE06-D3(BJ)": 2.66, "rev-vdW-DF2": 2.22, "RPBE": 1.82, "ωB97M-V": 2.6}, {"member": "bare β-Si₃N₄(0001)", "note": "Its value was withheld."}], "agreement": {"margin": 0.03, "all methods but RPBE": {"on_each_member's_sign": {"agree": 8, "disagree": 0}, "on_each_pair's_order": {"agree": 27, "disagree": 0, "too_close_to_tell": 1}}, "all methods": {"on_each_member's_sign": {"agree": 8, "disagree": 0}, "on_each_pair's_order": {"agree": 27, "disagree": 0, "too_close_to_tell": 1}}, "rev-vdW-DF2 against r²SCAN+rVV10": {"on_each_member's_sign": {"agree": 8, "disagree": 0}, "on_each_pair's_order": {"agree": 27, "disagree": 0, "too_close_to_tell": 1}, "mean_difference": -0.0437, "mean_absolute_difference_as_percent_of_the_mean_size": 9.2, "mean_absolute_difference_in_changes_between_members_as_percent_of_their_mean_size": 15.2}, "HSE06-D3(BJ) against r²SCAN+rVV10": {"on_each_member's_sign": {"agree": 6, "disagree": 0}, "on_each_pair's_order": {"agree": 14, "disagree": 0, "too_close_to_tell": 1}, "mean_difference": 0.05, "mean_absolute_difference_as_percent_of_the_mean_size": 5.5, "mean_absolute_difference_in_changes_between_members_as_percent_of_their_mean_size": 6.9}, "ωB97M-V against r²SCAN+rVV10": {"on_each_member's_sign": {"agree": 5, "disagree": 0}, "on_each_pair's_order": {"agree": 10, "disagree": 0}, "mean_difference": 0.024, "mean_absolute_difference_as_percent_of_the_mean_size": 2.8, "mean_absolute_difference_in_changes_between_members_as_percent_of_their_mean_size": 1.4}, "RPBE against r²SCAN+rVV10": {"on_each_member's_sign": {"agree": 8, "disagree": 0}, "on_each_pair's_order": {"agree": 28, "disagree": 0}, "mean_difference": -0.04, "mean_absolute_difference_as_percent_of_the_mean_size": 17.1, "mean_absolute_difference_in_changes_between_members_as_percent_of_their_mean_size": 27.9}}}, {"quantity": "the largest rise on the whole way from the reactants to the products, any desorption included, in eV", "methods_and_checks": ["Plane-wave PAW DFT on slabs in the DFT code, with no zero-point terms. A learned potential proposed the structures, r²SCAN+rVV10 converged them, and any other method is a single point on those. This sort of step hasn't been checked against measurements. Where 17 of our saddles' energies from the gas were set against experiments, mostly for small molecules on silicon and metals, r²SCAN+rVV10 was off by 0.38 eV on average (70% of their mean size), and too low in 16. On the same structures the error was 0.30 eV (55%) in rev-vdW-DF2, 0.28 eV (51%) in RPBE. RPBE has no dispersion term, so can put a state that dispersion binds, as it does a large adsorbed molecule, far too high. The methods' agreement is therefore also counted without it."], "members": [{"member": "bare Ge(100), with buckled dimers (p(2×2))", "note": "Its own record lists a doubt.", "r²SCAN+rVV10": 1.58, "HSE06-D3(BJ)": 1.74, "rev-vdW-DF2": 1.51, "RPBE": 1.56}, {"member": "bare Si(100), with buckled dimers (p(2×2))", "note": "No saddle was found. Its own record lists a doubt.", "r²SCAN+rVV10": 0.0}, {"member": "bare TiN(100)", "note": "Its own record lists a doubt. The program warned of one of its states in rev-vdW-DF2 and RPBE.", "r²SCAN+rVV10": 1.06, "rev-vdW-DF2": 1.1, "RPBE": 1.18}, {"member": "bare anatase TiO₂(101)", "r²SCAN+rVV10": 0.09, "HSE06-D3(BJ)": 0.08, "rev-vdW-DF2": 0.12, "RPBE": 0.23, "ωB97M-V": 0.11}, {"member": "bare cubic TaN(100), distorted", "note": "Its own record lists a doubt. The program warned of one of its states in rev-vdW-DF2 and RPBE.", "r²SCAN+rVV10": 0.61, "rev-vdW-DF2": 0.51, "RPBE": 0.56}, {"member": "bare monoclinic HfO₂(-111)", "note": "Its own record lists a doubt.", "r²SCAN+rVV10": 0.79, "HSE06-D3(BJ)": 0.81, "rev-vdW-DF2": 0.78, "RPBE": 0.84, "ωB97M-V": 0.81}, {"member": "bare monoclinic ZrO₂(-111)", "r²SCAN+rVV10": 0.74, "HSE06-D3(BJ)": 0.76, "rev-vdW-DF2": 0.73, "RPBE": 0.8, "ωB97M-V": 0.76}, {"member": "bare wurtzite ZnO(10-10)", "r²SCAN+rVV10": 0.05, "HSE06-D3(BJ)": 0.05, "rev-vdW-DF2": 0.15, "RPBE": 0.16, "ωB97M-V": 0.06}, {"member": "bare α-Al₂O₃(0001)", "note": "Its own record lists a doubt.", "r²SCAN+rVV10": 2.55, "HSE06-D3(BJ)": 2.66, "rev-vdW-DF2": 2.22, "RPBE": 1.82, "ωB97M-V": 2.6}, {"member": "bare β-Si₃N₄(0001)", "note": "Its value was withheld."}], "agreement": {"margin": 0.03, "all methods but RPBE": {"on_each_member's_sign": {"agree": 8, "disagree": 0}, "on_each_pair's_order": {"agree": 27, "disagree": 0, "too_close_to_tell": 1}}, "all methods": {"on_each_member's_sign": {"agree": 8, "disagree": 0}, "on_each_pair's_order": {"agree": 27, "disagree": 0, "too_close_to_tell": 1}}, "rev-vdW-DF2 against r²SCAN+rVV10": {"on_each_member's_sign": {"agree": 8, "disagree": 0}, "on_each_pair's_order": {"agree": 27, "disagree": 0, "too_close_to_tell": 1}, "mean_difference": -0.0437, "mean_absolute_difference_as_percent_of_the_mean_size": 9.2, "mean_absolute_difference_in_changes_between_members_as_percent_of_their_mean_size": 15.2}, "HSE06-D3(BJ) against r²SCAN+rVV10": {"on_each_member's_sign": {"agree": 6, "disagree": 0}, "on_each_pair's_order": {"agree": 14, "disagree": 0, "too_close_to_tell": 1}, "mean_difference": 0.05, "mean_absolute_difference_as_percent_of_the_mean_size": 5.5, "mean_absolute_difference_in_changes_between_members_as_percent_of_their_mean_size": 6.9}, "ωB97M-V against r²SCAN+rVV10": {"on_each_member's_sign": {"agree": 5, "disagree": 0}, "on_each_pair's_order": {"agree": 10, "disagree": 0}, "mean_difference": 0.024, "mean_absolute_difference_as_percent_of_the_mean_size": 2.8, "mean_absolute_difference_in_changes_between_members_as_percent_of_their_mean_size": 1.4}, "RPBE against r²SCAN+rVV10": {"on_each_member's_sign": {"agree": 8, "disagree": 0}, "on_each_pair's_order": {"agree": 28, "disagree": 0}, "mean_difference": -0.04, "mean_absolute_difference_as_percent_of_the_mean_size": 17.1, "mean_absolute_difference_in_changes_between_members_as_percent_of_their_mean_size": 27.9}}}, {"quantity": "the reaction energy, in eV", "methods_and_checks": ["Plane-wave PAW DFT on slabs in the DFT code, with no zero-point terms. A learned potential proposed the structures, r²SCAN+rVV10 converged them, and any other method is a single point on those. This sort of step hasn't been checked against measurements. Where 17 of our saddles' energies from the gas were set against experiments, mostly for small molecules on silicon and metals, r²SCAN+rVV10 was off by 0.38 eV on average (70% of their mean size), and too low in 16. On the same structures the error was 0.30 eV (55%) in rev-vdW-DF2, 0.28 eV (51%) in RPBE. RPBE has no dispersion term, so can put a state that dispersion binds, as it does a large adsorbed molecule, far too high. The methods' agreement is therefore also counted without it."], "members": [{"member": "bare Ge(100), with buckled dimers (p(2×2))", "note": "Other bonds changed too, so its value isn't this step's."}, {"member": "bare Si(100), with buckled dimers (p(2×2))", "note": "Its own record lists a doubt.", "r²SCAN+rVV10": -0.36, "HSE06-D3(BJ)": -0.3, "rev-vdW-DF2": -0.29, "RPBE": -0.33}, {"member": "bare TiN(100)", "note": "Its own record lists a doubt. The program warned of one of its states in rev-vdW-DF2 and RPBE.", "r²SCAN+rVV10": 0.72, "rev-vdW-DF2": 0.8, "RPBE": 0.77}, {"member": "bare anatase TiO₂(101)", "r²SCAN+rVV10": -0.13, "HSE06-D3(BJ)": -0.1, "rev-vdW-DF2": -0.13, "RPBE": -0.08, "ωB97M-V": -0.09}, {"member": "bare cubic TaN(100), distorted", "note": "Its own record lists a doubt. The program warned of one of its states in rev-vdW-DF2 and RPBE.", "r²SCAN+rVV10": 0.23, "rev-vdW-DF2": 0.19, "RPBE": 0.22}, {"member": "bare monoclinic HfO₂(-111)", "note": "Its own record lists a doubt. In ωB97M-V another of its products lies lower.", "r²SCAN+rVV10": 0.6, "HSE06-D3(BJ)": 0.55, "rev-vdW-DF2": 0.58, "RPBE": 0.39, "ωB97M-V": 0.73}, {"member": "bare monoclinic ZrO₂(-111)", "r²SCAN+rVV10": 0.45, "HSE06-D3(BJ)": 0.37, "rev-vdW-DF2": 0.49, "RPBE": 0.62, "ωB97M-V": 0.46}, {"member": "bare wurtzite ZnO(10-10)", "note": "Its value was withheld."}, {"member": "bare α-Al₂O₃(0001)", "note": "Its own record lists a doubt.", "r²SCAN+rVV10": -0.1, "HSE06-D3(BJ)": 0.03, "rev-vdW-DF2": -0.33, "RPBE": -0.78, "ωB97M-V": -0.01}, {"member": "bare β-Si₃N₄(0001)", "note": "Its value was withheld."}], "agreement": {"margin": 0.03, "all methods but RPBE": {"on_each_member's_sign": {"agree": 6, "disagree": 0, "too_close_to_tell": 1}, "on_each_pair's_order": {"agree": 19, "disagree": 2}}, "all methods": {"on_each_member's_sign": {"agree": 6, "disagree": 0, "too_close_to_tell": 1}, "on_each_pair's_order": {"agree": 18, "disagree": 3}}, "rev-vdW-DF2 against r²SCAN+rVV10": {"on_each_member's_sign": {"agree": 7, "disagree": 0}, "on_each_pair's_order": {"agree": 19, "disagree": 1, "too_close_to_tell": 1}, "mean_difference": -0.0143, "mean_absolute_difference_as_percent_of_the_mean_size": 18.5, "mean_absolute_difference_in_changes_between_members_as_percent_of_their_mean_size": 23.0}, "HSE06-D3(BJ) against r²SCAN+rVV10": {"on_each_member's_sign": {"agree": 4, "disagree": 0, "too_close_to_tell": 1}, "on_each_pair's_order": {"agree": 9, "disagree": 0, "too_close_to_tell": 1}, "mean_difference": 0.018, "mean_absolute_difference_as_percent_of_the_mean_size": 21.3, "mean_absolute_difference_in_changes_between_members_as_percent_of_their_mean_size": 21.2}, "ωB97M-V against r²SCAN+rVV10": {"on_each_member's_sign": {"agree": 3, "disagree": 0, "too_close_to_tell": 1}, "on_each_pair's_order": {"agree": 5, "disagree": 0, "too_close_to_tell": 1}, "mean_difference": 0.0675, "mean_absolute_difference_as_percent_of_the_mean_size": 21.1, "mean_absolute_difference_in_changes_between_members_as_percent_of_their_mean_size": 15.0}, "RPBE against r²SCAN+rVV10": {"on_each_member's_sign": {"agree": 7, "disagree": 0}, "on_each_pair's_order": {"agree": 18, "disagree": 2, "too_close_to_tell": 1}, "mean_difference": -0.0857, "mean_absolute_difference_as_percent_of_the_mean_size": 46.3, "mean_absolute_difference_in_changes_between_members_as_percent_of_their_mean_size": 59.6}}}]}